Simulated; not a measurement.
{"material": "amorphous In₂O₃ on 4H-SiC", "family": "amorphous insulators on GaN and silicon carbide", "design": {"channel": "4H-SiC", "host": "In", "guest": null, "share": 0.4, "nitrogen": 0}, "what": "one periodic stack of amorphous In₂O₃ and 4H-SiC(0001), with two interfaces", "formula": "In44C120H24O78Si120", "method": "Quenched from the melt with the learned potential PET-MAD, and partly relaxed in r²SCAN with the channel's inner planes held. The barriers use this stack's line-up, HSE06 edges for the channel, and dielectric-dependent PBE0 edges for the vibrating glass. The channel is two mirrored halves, whose backs are capped with hydrogen and face each other across a gap.", "check_against_measurements": {"summary": "Barriers for holes were compared with 18 photoemission values from three groups, mostly of simple oxides on GaN. A change of insulator within one group's values was 0.63 eV off, against 1.03 eV for predicting no change, but among the metal oxides alone it was hardly better than predicting no change. Barriers for electrons failed the same check (1.6 eV off, no better than no change), and oxynitrides, the interface's own dipole and the other properties are unchecked.", "properties": {"barrier for holes": {"bar": "missed, with an error in a change of 0.63 eV, where 0.5 was allowed and predicting no change gives 1.03", "least_change_taken_as_resolved": "0.65 eV"}}, "failed": {"barrier for electrons": "an error in a change of 1.63 eV, against a bar of 0.50 and 1.60 for predicting no change"}}, "caveats": ["The hybrid's gaps of these glasses can miss those of real films by about 2 eV either way. Silica's is 9.9 eV against a measured 8.9 (Afanas'ev and Stesmans, 2000), and MgO's barriers on GaN are 2.3 eV for holes and 0.1 for electrons, against a measured 1.2 and 2.8 (Supardan and colleagues, 2019)."], "caution": "Some of these results are doubtful; see the notes after them.", "quench_ps": 13.8, "barriers_ev": {"electrons": -2.602, "holes": 1.817}, "r2scan_gap_at_one_k_point_ev": 0.791, "largest_force_left_ev_angstrom": 0.101, "structure_from_learned_potential": {"lattice_angstrom": [[9.228, 5.328, 0.0], [-9.228, 5.328, 0.0], [0.0, 0.0, 46.966]], "sites_fractional": [["Si", 0.0021, 0.5056, 0.5835], ["Si", 0.1681, 0.837, 0.5835], ["Si", 0.0049, 0.0049, 0.5842], ["Si", 0.1673, 0.3369, 0.5833], ["Si", 0.3361, 0.6713, 0.5832], ["Si", 0.3354, 0.1694, 0.5839], ["Si", 0.4975, 0.5011, 0.584], ["Si", 0.6697, 0.8364, 0.5844], ["Si", 0.5003, 0.0009, 0.584], ["Si", 0.6673, 0.3354, 0.5845], ["Si", 0.8328, 0.6687, 0.5833], ["Si", 0.8345, 0.1674, 0.5854], ["C", 0.1687, 0.6703, 0.57], ["C", 0.3351, 0.0026, 0.5702], ["C", 0.1694, 0.1706, 0.5702], ["C", 0.3331, 0.5029, 0.5699], ["C", 0.5036, 0.8364, 0.5703], ["C", 0.5016, 0.3358, 0.5705], ["C", 0.666, 0.6686, 0.5705], ["C", 0.8359, 0.0024, 0.571], ["C", 0.668, 0.1683, 0.5712], ["C", 0.8338, 0.5019, 0.5702], ["C", 0.0005, 0.8358, 0.5704], ["C", 0.9993, 0.3356, 0.5708], ["Si", 0.1668, 0.6672, 0.53], ["Si", 0.3337, 0.0005, 0.5301], ["Si", 0.1671, 0.1673, 0.5301], ["Si", 0.3332, 0.5004, 0.53], ["Si", 0.5008, 0.8339, 0.5301], ["Si", 0.5003, 0.3336, 0.5303], ["Si", 0.6664, 0.667, 0.5302], ["Si", 0.8337, 0.0005, 0.5305], ["Si", 0.667, 0.167, 0.5306], ["Si", 0.8332, 0.5001, 0.5301], ["Si", 1.0, 0.8337, 0.5302], ["Si", 0.9994, 0.3335, 0.5304], ["C", 0.1667, 0.5, 0.5166], ["C", 0.3333, 0.8333, 0.5166], ["C", 0.1667, 1.0, 0.5166], ["C", 0.3333, 0.3333, 0.5166], ["C", 0.5, 0.6667, 0.5166], ["C", 0.5, 0.1667, 0.5166], ["C", 0.6667, 0.5, 0.5166], ["C", 0.8333, 0.8333, 0.5166], ["C", 0.6667, 1.0, 0.5166], ["C", 0.8333, 0.3333, 0.5166], ["C", 0.0, 0.6667, 0.5166], ["C", 0.0, 0.1667, 0.5166], ["Si", 0.1667, 0.5, 0.4763], ["Si", 0.3333, 0.8333, 0.4763], ["Si", 0.1667, 1.0, 0.4763], ["Si", 0.3333, 0.3333, 0.4763], ["Si", 0.5, 0.6667, 0.4763], ["Si", 0.5, 0.1667, 0.4763], ["Si", 0.6667, 0.5, 0.4763], ["Si", 0.8333, 0.8333, 0.4763], ["Si", 0.6667, 1.0, 0.4763], ["Si", 0.8333, 0.3333, 0.4763], ["Si", 0.0, 0.6667, 0.4763], ["Si", 0.0, 0.1667, 0.4763], ["C", 0.1667, 0.6667, 0.4628], ["C", 0.3333, 0.0, 0.4628], ["C", 0.1667, 0.1667, 0.4628], ["C", 0.3333, 0.5, 0.4628], ["C", 0.5, 0.8333, 0.4628], ["C", 0.5, 0.3333, 0.4628], ["C", 0.6667, 0.6667, 0.4628], ["C", 0.8333, 0.0, 0.4628], ["C", 0.6667, 0.1667, 0.4628], ["C", 0.8333, 0.5, 0.4628], ["C", 0.0, 0.8333, 0.4628], ["C", 0.0, 0.3333, 0.4628], ["Si", 0.1667, 0.6667, 0.4226], ["Si", 0.3333, 0.0, 0.4226], ["Si", 0.1667, 0.1667, 0.4226], ["Si", 0.3333, 0.5, 0.4226], ["Si", 0.5, 0.8333, 0.4226], ["Si", 0.5, 0.3333, 0.4226], ["Si", 0.6667, 0.6667, 0.4226], ["Si", 0.8333, 0.0, 0.4226], ["Si", 0.6667, 0.1667, 0.4226], ["Si", 0.8333, 0.5, 0.4226], ["Si", 0.0, 0.8333, 0.4226], ["Si", 0.0, 0.3333, 0.4226], ["C", 1.0, 0.5, 0.4094], ["C", 0.1667, 0.8333, 0.4094], ["C", 0.0, 0.0, 0.4094], ["C", 0.1667, 0.3333, 0.4094], ["C", 0.3333, 0.6667, 0.4094], ["C", 0.3333, 0.1667, 0.4094], ["C", 0.5, 0.5, 0.4094], ["C", 0.6667, 0.8333, 0.4094], ["C", 0.5, 1.0, 0.4094], ["C", 0.6667, 0.3333, 0.4094], ["C", 0.8333, 0.6667, 0.4094], ["C", 0.8333, 0.1667, 0.4094], ["Si", 1.0, 0.5, 0.3691], ["Si", 0.1667, 0.8333, 0.3691], ["Si", 0.0, 0.0, 0.3691], ["Si", 0.1667, 0.3333, 0.3691], ["Si", 0.3333, 0.6667, 0.3691], ["Si", 0.3333, 0.1667, 0.3691], ["Si", 0.5, 0.5, 0.3691], ["Si", 0.6667, 0.8333, 0.3691], ["Si", 0.5, 1.0, 0.3691], ["Si", 0.6667, 0.3333, 0.3691], ["Si", 0.8333, 0.6667, 0.3691], ["Si", 0.8333, 0.1667, 0.3691], ["C", 0.1667, 0.6667, 0.3556], ["C", 0.3333, 0.0, 0.3556], ["C", 0.1667, 0.1667, 0.3556], ["C", 0.3333, 0.5, 0.3556], ["C", 0.5, 0.8333, 0.3556], ["C", 0.5, 0.3333, 0.3556], ["C", 0.6667, 0.6667, 0.3556], ["C", 0.8333, 0.0, 0.3556], ["C", 0.6667, 0.1667, 0.3556], ["C", 0.8333, 0.5, 0.3556], ["C", 0.0, 0.8333, 0.3556], ["C", 0.0, 0.3333, 0.3556], ["H", 0.1667, 0.6667, 0.3328], ["H", 0.3333, 0.0, 0.3328], ["H", 0.1667, 0.1667, 0.3328], ["H", 0.3333, 0.5, 0.3328], ["H", 0.5, 0.8333, 0.3328], ["H", 0.5, 0.3333, 0.3328], ["H", 0.6667, 0.6667, 0.3328], ["H", 0.8333, 0.0, 0.3328], ["H", 0.6667, 0.1667, 0.3328], ["H", 0.8333, 0.5, 0.3328], ["H", 0.0, 0.8333, 0.3328], ["H", 0.0, 0.3333, 0.3328], ["Si", 0.0028, 0.5051, 0.9989], ["Si", 0.1658, 0.8349, 0.9999], ["Si", 0.0006, 0.0052, 1.0], ["Si", 0.1685, 0.3395, 0.9987], ["Si", 0.3363, 0.6714, 0.9996], ["Si", 0.3332, 0.1677, 0.999], ["Si", 0.5026, 0.5043, 0.9979], ["Si", 0.6697, 0.8372, 0.0008], ["Si", 0.5001, 0.0004, 0.0007], ["Si", 0.6691, 0.3372, 0.9994], ["Si", 0.8334, 0.6724, 0.9995], ["Si", 0.8341, 0.1692, 0.0019], ["C", 0.1685, 0.669, 0.0132], ["C", 0.3333, 0.0018, 0.0133], ["C", 0.1685, 0.1715, 0.0126], ["C", 0.3361, 0.5035, 0.0123], ["C", 0.5017, 0.8356, 0.0138], ["C", 0.5009, 0.3365, 0.012], ["C", 0.6662, 0.6679, 0.0134], ["C", 0.8348, 0.0031, 0.0144], ["C", 0.6663, 0.1696, 0.0135], ["C", 0.8351, 0.5043, 0.0124], ["C", 0.0001, 0.8372, 0.0132], ["C", 0.0018, 0.3381, 0.0132], ["Si", 0.167, 0.6668, 0.0533], ["Si", 0.3331, 0.0003, 0.0534], ["Si", 0.1671, 0.1676, 0.0531], ["Si", 0.334, 0.5005, 0.0529], ["Si", 0.5, 0.8334, 0.0537], ["Si", 0.5001, 0.3341, 0.0529], ["Si", 0.6662, 0.6663, 0.0534], ["Si", 0.8337, 0.0003, 0.054], ["Si", 0.6663, 0.1673, 0.0537], ["Si", 0.8337, 0.5008, 0.0531], ["Si", 0.9998, 0.834, 0.0533], ["Si", 0.0009, 0.3346, 0.0534], ["C", 0.1667, 0.5, 0.0669], ["C", 0.3333, 0.8333, 0.0669], ["C", 0.1667, 1.0, 0.0669], ["C", 0.3333, 0.3333, 0.0669], ["C", 0.5, 0.6667, 0.0669], ["C", 0.5, 0.1667, 0.0669], ["C", 0.6667, 0.5, 0.0669], ["C", 0.8333, 0.8333, 0.0669], ["C", 0.6667, 1.0, 0.0669], ["C", 0.8333, 0.3333, 0.0669], ["C", 0.0, 0.6667, 0.0669], ["C", 0.0, 0.1667, 0.0669], ["Si", 0.1667, 0.5, 0.1072], ["Si", 0.3333, 0.8333, 0.1072], ["Si", 0.1667, 1.0, 0.1072], ["Si", 0.3333, 0.3333, 0.1072], ["Si", 0.5, 0.6667, 0.1072], ["Si", 0.5, 0.1667, 0.1072], ["Si", 0.6667, 0.5, 0.1072], ["Si", 0.8333, 0.8333, 0.1072], ["Si", 0.6667, 1.0, 0.1072], ["Si", 0.8333, 0.3333, 0.1072], ["Si", 0.0, 0.6667, 0.1072], ["Si", 0.0, 0.1667, 0.1072], ["C", 0.1667, 0.6667, 0.1206], ["C", 0.3333, 0.0, 0.1206], ["C", 0.1667, 0.1667, 0.1206], ["C", 0.3333, 0.5, 0.1206], ["C", 0.5, 0.8333, 0.1206], ["C", 0.5, 0.3333, 0.1206], ["C", 0.6667, 0.6667, 0.1206], ["C", 0.8333, 0.0, 0.1206], ["C", 0.6667, 0.1667, 0.1206], ["C", 0.8333, 0.5, 0.1206], ["C", 0.0, 0.8333, 0.1206], ["C", 0.0, 0.3333, 0.1206], ["Si", 0.1667, 0.6667, 0.1608], ["Si", 0.3333, 0.0, 0.1608], ["Si", 0.1667, 0.1667, 0.1608], ["Si", 0.3333, 0.5, 0.1608], ["Si", 0.5, 0.8333, 0.1608], ["Si", 0.5, 0.3333, 0.1608], ["Si", 0.6667, 0.6667, 0.1608], ["Si", 0.8333, 0.0, 0.1608], ["Si", 0.6667, 0.1667, 0.1608], ["Si", 0.8333, 0.5, 0.1608], ["Si", 0.0, 0.8333, 0.1608], ["Si", 0.0, 0.3333, 0.1608], ["C", 1.0, 0.5, 0.1741], ["C", 0.1667, 0.8333, 0.1741], ["C", 0.0, 0.0, 0.1741], ["C", 0.1667, 0.3333, 0.1741], ["C", 0.3333, 0.6667, 0.1741], ["C", 0.3333, 0.1667, 0.1741], ["C", 0.5, 0.5, 0.1741], ["C", 0.6667, 0.8333, 0.1741], ["C", 0.5, 1.0, 0.1741], ["C", 0.6667, 0.3333, 0.1741], ["C", 0.8333, 0.6667, 0.1741], ["C", 0.8333, 0.1667, 0.1741], ["Si", 1.0, 0.5, 0.2144], ["Si", 0.1667, 0.8333, 0.2144], ["Si", 0.0, 0.0, 0.2144], ["Si", 0.1667, 0.3333, 0.2144], ["Si", 0.3333, 0.6667, 0.2144], ["Si", 0.3333, 0.1667, 0.2144], ["Si", 0.5, 0.5, 0.2144], ["Si", 0.6667, 0.8333, 0.2144], ["Si", 0.5, 1.0, 0.2144], ["Si", 0.6667, 0.3333, 0.2144], ["Si", 0.8333, 0.6667, 0.2144], ["Si", 0.8333, 0.1667, 0.2144], ["C", 0.1667, 0.6667, 0.2279], ["C", 0.3333, 0.0, 0.2279], ["C", 0.1667, 0.1667, 0.2279], ["C", 0.3333, 0.5, 0.2279], ["C", 0.5, 0.8333, 0.2279], ["C", 0.5, 0.3333, 0.2279], ["C", 0.6667, 0.6667, 0.2279], ["C", 0.8333, 0.0, 0.2279], ["C", 0.6667, 0.1667, 0.2279], ["C", 0.8333, 0.5, 0.2279], ["C", 0.0, 0.8333, 0.2279], ["C", 0.0, 0.3333, 0.2279], ["H", 0.1667, 0.6667, 0.2507], ["H", 0.3333, 0.0, 0.2507], ["H", 0.1667, 0.1667, 0.2507], ["H", 0.3333, 0.5, 0.2507], ["H", 0.5, 0.8333, 0.2507], ["H", 0.5, 0.3333, 0.2507], ["H", 0.6667, 0.6667, 0.2507], ["H", 0.8333, 0.0, 0.2507], ["H", 0.6667, 0.1667, 0.2507], ["H", 0.8333, 0.5, 0.2507], ["H", 0.0, 0.8333, 0.2507], ["H", 0.0, 0.3333, 0.2507], ["O", 0.7128, 0.4061, 0.8471], ["O", 0.0071, 0.5157, 0.6187], ["In", 0.3842, 0.6182, 0.866], ["O", 0.3587, 0.6033, 0.9095], ["O", 0.2036, 0.8868, 0.7306], ["In", 0.3742, 0.9942, 0.7632], ["In", 0.5533, 0.285, 0.8129], ["O", 0.3747, 0.7818, 0.845], ["O", 0.6905, 0.889, 0.6821], ["O", 0.9533, 0.9235, 0.7294], ["In", 0.0024, 0.2028, 0.9398], ["O", 0.2046, 0.9912, 0.7844], ["O", 0.3763, 0.3304, 0.8995], ["O", 0.1882, 0.9716, 0.8584], ["In", 0.0219, 0.2916, 0.6997], ["In", 0.209, 0.1626, 0.8762], ["In", 0.0193, 0.8066, 0.7603], ["In", 0.5174, 0.8399, 0.6477], ["O", 0.8303, 0.1684, 0.9672], ["O", 0.1682, 0.3422, 0.6182], ["O", 0.3443, 0.6807, 0.618], ["O", 0.4606, 0.3687, 0.783], ["O", 0.7368, 0.4371, 0.7879], ["O", 0.689, 0.4301, 0.9074], ["O", 0.5971, 0.5615, 0.6829], ["O", 0.2229, 0.4266, 0.8455], ["In", 0.8683, 0.5585, 0.935], ["O", 0.947, 0.4075, 0.7331], ["In", 0.3203, 0.9723, 0.9387], ["O", 0.0512, 0.6605, 0.7857], ["O", 0.8289, 0.6252, 0.7321], ["O", 0.5732, 0.119, 0.7937], ["In", 0.4071, 0.5381, 0.7017], ["O", 0.9131, 0.8974, 0.788], ["In", 0.1977, 0.2077, 0.6475], ["O", 0.0181, 0.018, 0.6189], ["In", 0.8898, 0.5628, 0.818], ["O", 0.6744, 0.3401, 0.9638], ["O", 0.6751, 0.843, 0.6199], ["In", 0.4577, 0.724, 0.7616], ["O", 0.0332, 0.451, 0.6716], ["In", 0.1041, 0.957, 0.697], ["O", 0.2784, 0.1116, 0.6748], ["In", 0.1885, 0.615, 0.932], ["In", 0.0874, 0.7663, 0.8774], ["In", 0.5297, 0.7051, 0.9373], ["O", 0.9562, 0.3583, 0.7936], ["O", 0.7872, 0.0963, 0.7464], ["O", 0.4908, 0.1415, 0.9177], ["O", 0.6374, 0.3051, 0.7352], ["In", 0.0111, 0.2729, 0.8285], ["O", 0.2464, 0.8061, 0.9094], ["O", 0.835, 0.1631, 0.6205], ["In", 0.0824, 0.9861, 0.82], ["In", 0.8553, 0.9601, 0.6493], ["O", 0.8305, 0.6812, 0.9646], ["O", 0.1139, 0.2752, 0.7379], ["O", 0.347, 0.6805, 0.9647], ["In", 0.8116, 0.4387, 0.7073], ["O", 0.7072, 0.8538, 0.9103], ["O", 0.6033, 0.7907, 0.7944], ["O", 0.6992, 0.9264, 0.8457], ["O", 0.1676, 0.8411, 0.6182], ["In", 0.7734, 0.27, 0.7655], ["In", 0.8299, 0.0414, 0.8797], ["In", 0.7339, 0.7749, 0.8242], ["In", 0.8379, 0.3718, 0.8802], ["O", 0.0108, 0.1178, 0.6754], ["O", 0.5008, 0.9973, 0.9657], ["O", 0.1102, 0.1978, 0.7984], ["O", 0.9076, 0.7541, 0.8362], ["O", 0.5626, 0.6309, 0.7362], ["O", 0.3947, 0.2774, 0.8408], ["In", 0.5583, 0.4304, 0.8714], ["In", 0.2114, 0.5184, 0.6465], ["O", 0.6719, 0.3406, 0.6196], ["O", 0.1695, 0.809, 0.674], ["O", 0.7883, 0.2314, 0.6868], ["O", 0.2498, 0.3828, 0.6763], ["O", 0.9978, 0.0178, 0.9653], ["In", 0.1183, 0.4544, 0.7595], ["In", 0.6275, 0.4826, 0.7543], ["O", 0.3707, 0.6778, 0.6749], ["O", 0.493, 0.9911, 0.6189], ["O", 0.4739, 0.9693, 0.6767], ["O", 0.2859, 0.6093, 0.7304], ["In", 0.8412, 0.3299, 0.6453], ["O", 0.1617, 0.8299, 0.9655], ["In", 0.8813, 0.8675, 0.9333], ["O", 0.4877, 0.4984, 0.6185], ["In", 0.2132, 0.6733, 0.8141], ["O", 0.1678, 0.3513, 0.9639], ["O", 0.0198, 0.08, 0.9079], ["O", 0.3357, 0.1626, 0.964], ["In", 0.5494, 0.9297, 0.8178], ["O", 0.9409, 0.7464, 0.9095], ["O", 0.0006, 0.5202, 0.9063], ["In", 0.9968, 0.6947, 0.6467], ["In", 0.3379, 0.9998, 0.6469], ["O", 0.8314, 0.2005, 0.9114], ["O", 0.8161, 0.5032, 0.6657], ["O", 0.9136, 0.8157, 0.6712], ["In", 0.667, 0.1571, 0.9399], ["O", 0.5601, 0.602, 0.8507], ["O", 0.6798, 0.8408, 0.9665], ["O", 0.8273, 0.6674, 0.6182], ["O", 0.0065, 0.515, 0.9638], ["In", 0.3165, 0.3812, 0.8095], ["In", 0.645, 0.5072, 0.6438], ["In", 0.6553, 0.0387, 0.7076], ["O", 0.2859, 0.5457, 0.7895], ["In", 0.9708, 0.0834, 0.7607], ["O", 0.8386, 0.2206, 0.8545], ["In", 0.759, 0.7482, 0.7059], ["In", 0.4895, 0.328, 0.9361], ["O", 0.4809, 0.9128, 0.735], ["In", 0.3035, 0.7906, 0.7045], ["O", 0.5083, 0.508, 0.9621], ["O", 0.3725, 0.8324, 0.7879], ["O", 0.0524, 0.5975, 0.8477], ["O", 0.3341, 0.1656, 0.6187], ["O", 0.0205, 0.1008, 0.8514]]}, "structure_after_r2scan": {"lattice_angstrom": [[9.228, 5.328, 0.0], [-9.228, 5.328, 0.0], [0.0, 0.0, 46.966]], "sites_fractional": [["Si", 0.0006, 0.5012, 0.5833], ["Si", 0.166, 0.833, 0.5833], ["Si", 0.0028, 0.0006, 0.5838], ["Si", 0.1658, 0.3323, 0.583], ["Si", 0.3336, 0.6669, 0.583], ["Si", 0.3343, 0.1656, 0.5839], ["Si", 0.496, 0.498, 0.5839], ["Si", 0.6677, 0.8324, 0.5838], ["Si", 0.4989, 0.9971, 0.584], ["Si", 0.6657, 0.3311, 0.5839], ["Si", 0.8309, 0.6648, 0.5831], ["Si", 0.8329, 0.1634, 0.5848], ["C", 0.1669, 0.6669, 0.57], ["C", 0.3337, 0.9992, 0.5704], ["C", 0.1681, 0.1667, 0.5703], ["C", 0.3315, 0.4994, 0.57], ["C", 0.5015, 0.8328, 0.5704], ["C", 0.5, 0.3327, 0.5706], ["C", 0.6646, 0.6652, 0.5704], ["C", 0.8344, 0.9987, 0.5708], ["C", 0.6663, 0.1646, 0.5711], ["C", 0.8326, 0.4986, 0.5703], ["C", 0.9988, 0.8321, 0.5704], ["C", 0.9983, 0.3322, 0.5707], ["Si", 0.1666, 0.6666, 0.5299], ["Si", 0.3335, 1.0, 0.5301], ["Si", 0.167, 0.1666, 0.53], ["Si", 0.333, 0.4998, 0.5299], ["Si", 0.5005, 0.8333, 0.5301], ["Si", 0.5, 0.3331, 0.5302], ["Si", 0.6662, 0.6664, 0.5301], ["Si", 0.8335, 0.9998, 0.5303], ["Si", 0.6666, 0.1663, 0.5304], ["Si", 0.8331, 0.4996, 0.53], ["Si", 0.9996, 0.8331, 0.53], ["Si", 0.9994, 0.333, 0.5302], ["C", 0.1667, 0.5, 0.5166], ["C", 0.3333, 0.8333, 0.5166], ["C", 0.1667, 1.0, 0.5166], ["C", 0.3333, 0.3333, 0.5166], ["C", 0.5, 0.6667, 0.5166], ["C", 0.5, 0.1667, 0.5166], ["C", 0.6667, 0.5, 0.5166], ["C", 0.8333, 0.8333, 0.5166], ["C", 0.6667, 1.0, 0.5166], ["C", 0.8333, 0.3333, 0.5166], ["C", 0.0, 0.6667, 0.5166], ["C", 0.0, 0.1667, 0.5166], ["Si", 0.1667, 0.5, 0.4763], ["Si", 0.3333, 0.8333, 0.4763], ["Si", 0.1667, 1.0, 0.4763], ["Si", 0.3333, 0.3333, 0.4763], ["Si", 0.5, 0.6667, 0.4763], ["Si", 0.5, 0.1667, 0.4763], ["Si", 0.6667, 0.5, 0.4763], ["Si", 0.8333, 0.8333, 0.4763], ["Si", 0.6667, 1.0, 0.4763], ["Si", 0.8333, 0.3333, 0.4763], ["Si", 0.0, 0.6667, 0.4763], ["Si", 0.0, 0.1667, 0.4763], ["C", 0.1667, 0.6667, 0.4628], ["C", 0.3333, 0.0, 0.4628], ["C", 0.1667, 0.1667, 0.4628], ["C", 0.3333, 0.5, 0.4628], ["C", 0.5, 0.8333, 0.4628], ["C", 0.5, 0.3333, 0.4628], ["C", 0.6667, 0.6667, 0.4628], ["C", 0.8333, 0.0, 0.4628], ["C", 0.6667, 0.1667, 0.4628], ["C", 0.8333, 0.5, 0.4628], ["C", 0.0, 0.8333, 0.4628], ["C", 0.0, 0.3333, 0.4628], ["Si", 0.1667, 0.6667, 0.4226], ["Si", 0.3333, 0.0, 0.4226], ["Si", 0.1667, 0.1667, 0.4226], ["Si", 0.3333, 0.5, 0.4226], ["Si", 0.5, 0.8333, 0.4226], ["Si", 0.5, 0.3333, 0.4226], ["Si", 0.6667, 0.6667, 0.4226], ["Si", 0.8333, 0.0, 0.4226], ["Si", 0.6667, 0.1667, 0.4226], ["Si", 0.8333, 0.5, 0.4226], ["Si", 0.0, 0.8333, 0.4226], ["Si", 0.0, 0.3333, 0.4226], ["C", 1.0, 0.5, 0.4094], ["C", 0.1667, 0.8333, 0.4094], ["C", 0.0, 0.0, 0.4094], ["C", 0.1667, 0.3333, 0.4094], ["C", 0.3333, 0.6667, 0.4094], ["C", 0.3333, 0.1667, 0.4094], ["C", 0.5, 0.5, 0.4094], ["C", 0.6667, 0.8333, 0.4094], ["C", 0.5, 1.0, 0.4094], ["C", 0.6667, 0.3333, 0.4094], ["C", 0.8333, 0.6667, 0.4094], ["C", 0.8333, 0.1667, 0.4094], ["Si", 1.0, 0.5, 0.3691], ["Si", 0.1667, 0.8333, 0.3691], ["Si", 0.0, 0.0, 0.3691], ["Si", 0.1667, 0.3333, 0.3691], ["Si", 0.3333, 0.6667, 0.3691], ["Si", 0.3333, 0.1667, 0.3691], ["Si", 0.5, 0.5, 0.3691], ["Si", 0.6667, 0.8333, 0.3691], ["Si", 0.5, 1.0, 0.3691], ["Si", 0.6667, 0.3333, 0.3691], ["Si", 0.8333, 0.6667, 0.3691], ["Si", 0.8333, 0.1667, 0.3691], ["C", 0.1667, 0.6667, 0.3556], ["C", 0.3333, 0.0, 0.3556], ["C", 0.1667, 0.1667, 0.3556], ["C", 0.3333, 0.5, 0.3556], ["C", 0.5, 0.8333, 0.3556], ["C", 0.5, 0.3333, 0.3556], ["C", 0.6667, 0.6667, 0.3556], ["C", 0.8333, 0.0, 0.3556], ["C", 0.6667, 0.1667, 0.3556], ["C", 0.8333, 0.5, 0.3556], ["C", 0.0, 0.8333, 0.3556], ["C", 0.0, 0.3333, 0.3556], ["H", 0.1667, 0.6667, 0.3328], ["H", 0.3333, 0.0, 0.3328], ["H", 0.1667, 0.1667, 0.3328], ["H", 0.3333, 0.5, 0.3328], ["H", 0.5, 0.8333, 0.3328], ["H", 0.5, 0.3333, 0.3328], ["H", 0.6667, 0.6667, 0.3328], ["H", 0.8333, 0.0, 0.3328], ["H", 0.6667, 0.1667, 0.3328], ["H", 0.8333, 0.5, 0.3328], ["H", 0.0, 0.8333, 0.3328], ["H", 0.0, 0.3333, 0.3328], ["Si", 0.0013, 0.5021, 0.9994], ["Si", 0.164, 0.8321, 1.0], ["Si", 0.9993, 0.002, 0.0002], ["Si", 0.1667, 0.3369, 0.9985], ["Si", 0.3358, 0.6695, 0.0], ["Si", 0.3316, 0.1642, 0.9991], ["Si", 0.501, 0.5007, 0.998], ["Si", 0.669, 0.8347, 0.0006], ["Si", 0.4992, 0.9976, 0.0008], ["Si", 0.668, 0.3345, 0.9994], ["Si", 0.8321, 0.6691, 0.9999], ["Si", 0.8329, 0.1669, 0.0018], ["C", 0.1676, 0.6669, 0.0132], ["C", 0.3323, 0.9991, 0.0132], ["C", 0.1675, 0.1693, 0.0124], ["C", 0.3348, 0.501, 0.0121], ["C", 0.5015, 0.8336, 0.0138], ["C", 0.4998, 0.3334, 0.0118], ["C", 0.665, 0.6655, 0.0132], ["C", 0.8338, 0.001, 0.0142], ["C", 0.6654, 0.1674, 0.0134], ["C", 0.8337, 0.5015, 0.0125], ["C", 0.9987, 0.8346, 0.0132], ["C", 0.0007, 0.3353, 0.0132], ["Si", 0.1669, 0.6665, 0.0534], ["Si", 0.3329, 0.9997, 0.0534], ["Si", 0.1668, 0.1673, 0.0531], ["Si", 0.3337, 0.4999, 0.053], ["Si", 0.5001, 0.8331, 0.0537], ["Si", 0.4999, 0.3336, 0.0529], ["Si", 0.6659, 0.666, 0.0534], ["Si", 0.8334, 0.9998, 0.0539], ["Si", 0.6662, 0.1669, 0.0537], ["Si", 0.8334, 0.5002, 0.0532], ["Si", 0.9996, 0.8336, 0.0535], ["Si", 0.0006, 0.334, 0.0535], ["C", 0.1667, 0.5, 0.0669], ["C", 0.3333, 0.8333, 0.0669], ["C", 0.1667, 1.0, 0.0669], ["C", 0.3333, 0.3333, 0.0669], ["C", 0.5, 0.6667, 0.0669], ["C", 0.5, 0.1667, 0.0669], ["C", 0.6667, 0.5, 0.0669], ["C", 0.8333, 0.8333, 0.0669], ["C", 0.6667, 1.0, 0.0669], ["C", 0.8333, 0.3333, 0.0669], ["C", 0.0, 0.6667, 0.0669], ["C", 0.0, 0.1667, 0.0669], ["Si", 0.1667, 0.5, 0.1072], ["Si", 0.3333, 0.8333, 0.1072], ["Si", 0.1667, 1.0, 0.1072], ["Si", 0.3333, 0.3333, 0.1072], ["Si", 0.5, 0.6667, 0.1072], ["Si", 0.5, 0.1667, 0.1072], ["Si", 0.6667, 0.5, 0.1072], ["Si", 0.8333, 0.8333, 0.1072], ["Si", 0.6667, 1.0, 0.1072], ["Si", 0.8333, 0.3333, 0.1072], ["Si", 0.0, 0.6667, 0.1072], ["Si", 0.0, 0.1667, 0.1072], ["C", 0.1667, 0.6667, 0.1206], ["C", 0.3333, 0.0, 0.1206], ["C", 0.1667, 0.1667, 0.1206], ["C", 0.3333, 0.5, 0.1206], ["C", 0.5, 0.8333, 0.1206], ["C", 0.5, 0.3333, 0.1206], ["C", 0.6667, 0.6667, 0.1206], ["C", 0.8333, 0.0, 0.1206], ["C", 0.6667, 0.1667, 0.1206], ["C", 0.8333, 0.5, 0.1206], ["C", 0.0, 0.8333, 0.1206], ["C", 0.0, 0.3333, 0.1206], ["Si", 0.1667, 0.6667, 0.1608], ["Si", 0.3333, 0.0, 0.1608], ["Si", 0.1667, 0.1667, 0.1608], ["Si", 0.3333, 0.5, 0.1608], ["Si", 0.5, 0.8333, 0.1608], ["Si", 0.5, 0.3333, 0.1608], ["Si", 0.6667, 0.6667, 0.1608], ["Si", 0.8333, 0.0, 0.1608], ["Si", 0.6667, 0.1667, 0.1608], ["Si", 0.8333, 0.5, 0.1608], ["Si", 0.0, 0.8333, 0.1608], ["Si", 0.0, 0.3333, 0.1608], ["C", 1.0, 0.5, 0.1741], ["C", 0.1667, 0.8333, 0.1741], ["C", 0.0, 0.0, 0.1741], ["C", 0.1667, 0.3333, 0.1741], ["C", 0.3333, 0.6667, 0.1741], ["C", 0.3333, 0.1667, 0.1741], ["C", 0.5, 0.5, 0.1741], ["C", 0.6667, 0.8333, 0.1741], ["C", 0.5, 1.0, 0.1741], ["C", 0.6667, 0.3333, 0.1741], ["C", 0.8333, 0.6667, 0.1741], ["C", 0.8333, 0.1667, 0.1741], ["Si", 1.0, 0.5, 0.2144], ["Si", 0.1667, 0.8333, 0.2144], ["Si", 0.0, 0.0, 0.2144], ["Si", 0.1667, 0.3333, 0.2144], ["Si", 0.3333, 0.6667, 0.2144], ["Si", 0.3333, 0.1667, 0.2144], ["Si", 0.5, 0.5, 0.2144], ["Si", 0.6667, 0.8333, 0.2144], ["Si", 0.5, 1.0, 0.2144], ["Si", 0.6667, 0.3333, 0.2144], ["Si", 0.8333, 0.6667, 0.2144], ["Si", 0.8333, 0.1667, 0.2144], ["C", 0.1667, 0.6667, 0.2279], ["C", 0.3333, 0.0, 0.2279], ["C", 0.1667, 0.1667, 0.2279], ["C", 0.3333, 0.5, 0.2279], ["C", 0.5, 0.8333, 0.2279], ["C", 0.5, 0.3333, 0.2279], ["C", 0.6667, 0.6667, 0.2279], ["C", 0.8333, 0.0, 0.2279], ["C", 0.6667, 0.1667, 0.2279], ["C", 0.8333, 0.5, 0.2279], ["C", 0.0, 0.8333, 0.2279], ["C", 0.0, 0.3333, 0.2279], ["H", 0.1667, 0.6667, 0.2507], ["H", 0.3333, 0.0, 0.2507], ["H", 0.1667, 0.1667, 0.2507], ["H", 0.3333, 0.5, 0.2507], ["H", 0.5, 0.8333, 0.2507], ["H", 0.5, 0.3333, 0.2507], ["H", 0.6667, 0.6667, 0.2507], ["H", 0.8333, 0.0, 0.2507], ["H", 0.6667, 0.1667, 0.2507], ["H", 0.8333, 0.5, 0.2507], ["H", 0.0, 0.8333, 0.2507], ["H", 0.0, 0.3333, 0.2507], ["O", 0.697, 0.3775, 0.8469], ["O", 0.0043, 0.5071, 0.6187], ["In", 0.3681, 0.5885, 0.8675], ["O", 0.3499, 0.5811, 0.9107], ["O", 0.1899, 0.8568, 0.7309], ["In", 0.3567, 0.9596, 0.7641], ["In", 0.5392, 0.2573, 0.8129], ["O", 0.3536, 0.748, 0.8458], ["O", 0.6818, 0.8668, 0.6823], ["O", 0.9432, 0.8971, 0.7293], ["In", 0.9983, 0.1898, 0.9405], ["O", 0.1873, 0.961, 0.7844], ["O", 0.3618, 0.3066, 0.899], ["O", 0.1722, 0.9408, 0.8589], ["In", 0.0115, 0.2678, 0.6983], ["In", 0.194, 0.1292, 0.8775], ["In", 0.0051, 0.7764, 0.7604], ["In", 0.5095, 0.8249, 0.6468], ["O", 0.829, 0.1659, 0.967], ["O", 0.1651, 0.3319, 0.6181], ["O", 0.3374, 0.6721, 0.6181], ["O", 0.4485, 0.3416, 0.7828], ["O", 0.724, 0.4086, 0.7879], ["O", 0.6824, 0.4181, 0.907], ["O", 0.5897, 0.5385, 0.6829], ["O", 0.2036, 0.4176, 0.8418], ["In", 0.8592, 0.543, 0.936], ["O", 0.9345, 0.3824, 0.7328], ["In", 0.3186, 0.9605, 0.9394], ["O", 0.036, 0.6327, 0.7875], ["O", 0.8173, 0.599, 0.7324], ["O", 0.5532, 0.0875, 0.7939], ["In", 0.3997, 0.5166, 0.7007], ["O", 0.8962, 0.868, 0.7878], ["In", 0.1885, 0.1895, 0.6466], ["O", 0.014, 0.0092, 0.6188], ["In", 0.8712, 0.5405, 0.8187], ["O", 0.6729, 0.3364, 0.9635], ["O", 0.6708, 0.8345, 0.6196], ["In", 0.4439, 0.6968, 0.7613], ["O", 0.0255, 0.4314, 0.6714], ["In", 0.0962, 0.9355, 0.6969], ["O", 0.2686, 0.0924, 0.6749], ["In", 0.1823, 0.5963, 0.9339], ["In", 0.0815, 0.7391, 0.8797], ["In", 0.524, 0.6944, 0.9382], ["O", 0.9445, 0.3227, 0.7918], ["O", 0.7727, 0.069, 0.7461], ["O", 0.4852, 0.1307, 0.9176], ["O", 0.6259, 0.2801, 0.7345], ["In", 0.9934, 0.2391, 0.8276], ["O", 0.2444, 0.7889, 0.9107], ["O", 0.8323, 0.1552, 0.6198], ["In", 0.0652, 0.9543, 0.8203], ["In", 0.8478, 0.937, 0.6488], ["O", 0.827, 0.6728, 0.9648], ["O", 0.0979, 0.2422, 0.7368], ["O", 0.347, 0.6785, 0.9648], ["In", 0.8009, 0.4147, 0.7065], ["O", 0.7004, 0.8339, 0.9096], ["O", 0.5867, 0.7655, 0.7948], ["O", 0.6857, 0.9069, 0.8458], ["O", 0.163, 0.8336, 0.6182], ["In", 0.7604, 0.244, 0.7649], ["In", 0.8181, 0.021, 0.8804], ["In", 0.7144, 0.7498, 0.8251], ["In", 0.8394, 0.3599, 0.8795], ["O", 0.0016, 0.0953, 0.6749], ["O", 0.4998, 0.9923, 0.9657], ["O", 0.0974, 0.1667, 0.7983], ["O", 0.8866, 0.7281, 0.8366], ["O", 0.552, 0.6057, 0.7364], ["O", 0.3788, 0.2502, 0.8407], ["In", 0.5451, 0.403, 0.8716], ["In", 0.2049, 0.5038, 0.6459], ["O", 0.6678, 0.3316, 0.6192], ["O", 0.1617, 0.7889, 0.6739], ["O", 0.7772, 0.2097, 0.6861], ["O", 0.2394, 0.3621, 0.676], ["O", 0.9953, 0.011, 0.9652], ["In", 0.1069, 0.4224, 0.7579], ["In", 0.6148, 0.4554, 0.7539], ["O", 0.3663, 0.6592, 0.6744], ["O", 0.4912, 0.9842, 0.6191], ["O", 0.464, 0.9496, 0.6769], ["O", 0.2739, 0.5827, 0.7294], ["In", 0.8348, 0.3163, 0.6444], ["O", 0.1559, 0.8251, 0.9656], ["In", 0.8746, 0.8525, 0.9346], ["O", 0.4855, 0.4955, 0.6185], ["In", 0.1942, 0.6242, 0.8152], ["O", 0.1639, 0.3486, 0.9634], ["O", 0.0113, 0.0637, 0.9083], ["O", 0.3324, 0.1554, 0.9639], ["In", 0.5256, 0.897, 0.8187], ["O", 0.9341, 0.7312, 0.91], ["O", 0.996, 0.5071, 0.9069], ["In", 0.992, 0.6789, 0.6458], ["In", 0.3331, 0.9875, 0.6463], ["O", 0.8258, 0.1865, 0.9109], ["O", 0.8101, 0.487, 0.6655], ["O", 0.9056, 0.7951, 0.6714], ["In", 0.6646, 0.1517, 0.9401], ["O", 0.5404, 0.5719, 0.8503], ["O", 0.6792, 0.8366, 0.966], ["O", 0.8238, 0.6608, 0.6182], ["O", 0.0024, 0.5087, 0.9642], ["In", 0.3025, 0.3526, 0.8093], ["In", 0.641, 0.4944, 0.6429], ["In", 0.6435, 0.0158, 0.7071], ["O", 0.2754, 0.514, 0.7873], ["In", 0.9558, 0.054, 0.7604], ["O", 0.8296, 0.1997, 0.8547], ["In", 0.7496, 0.7252, 0.7058], ["In", 0.4827, 0.318, 0.9365], ["O", 0.4687, 0.886, 0.7353], ["In", 0.2938, 0.7671, 0.704], ["O", 0.5054, 0.5011, 0.962], ["O", 0.3501, 0.7956, 0.7888], ["O", 0.0277, 0.565, 0.8491], ["O", 0.3329, 0.159, 0.619], ["O", 0.0094, 0.0753, 0.8516]]}, "definitions": "The barrier for holes is the channel's valence edge less the insulator's, and that for electrons is the insulator's conduction edge less the channel's. By our own rule, the glass's valence edge passes over one filled level for every 20 anions, which in oxides usually puts it 0.2 to 0.7 eV under the highest, and with nitrogen can put it further. Its conduction edge passes over up to as many empty levels that are spread over fewer than ten atoms.", "notes_on_the_results": {"known_limit": "Against 12 measured cases on GaN and SiC, ten of this method's conduction edges were within about 0.8 eV, as often high as low. MgO's was about 3 eV too low, and that of an oxide of Al and Ti 1.5 eV too high. So a change in the barrier for electrons between insulators was no better than predicting none. "}, "run_times": ["r²SCAN and HSE06 on the channel's crystal (8 atoms): 8 s on 16 vCPUs (Intel Xeon).", "melt, quench and vibrations of the glass with PET-MAD, 6 runs (115 atoms): 1,498 to 3,510 s each on 4 vCPUs (AMD EPYC, Intel Xeon).", "r²SCAN relaxation of the glass in the DFT code, 6 runs (115 atoms): 99 to 531 s each on 16 vCPUs (AMD EPYC, Intel Xeon).", "levels of the glass in the DFT code, once with HSE06 and twice with dielectric-dependent PBE0, 6 runs (115 atoms): 359 to 813 s each on 16 vCPUs (AMD EPYC, Intel Xeon).", "melt and quench of the insulator on the channel with PET-MAD, 10 runs (290 atoms): 817 to 3,696 s each on 16 vCPUs (AMD EPYC, Intel Xeon).", "r²SCAN relaxation of the stack in the DFT code, 10 runs (386 atoms): 225 to 794 s each on 16 vCPUs (AMD EPYC, Intel Xeon)."]}